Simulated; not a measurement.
{"material": "amorphous Fe₅₅Y₂₀B₁₃Si₁₂", "nominal_atomic_percent": {"B": 13.0, "Fe": 55.0, "Si": 12.0, "Y": 20.0}, "how_its_cells_were_made": "The learned potential PET-OMat-S 1.0 cooled 4 melts of about 100 atoms (starting temperature 3100 to 3500 K) at 86 to 96 K/ps, with its pressure corrected to DFT's, to 45% of their starting temperature, and then to 300 K in a few ps. VASP, in r²SCAN at one k-point, with collinear spin from a ferromagnetic start, then relaxed each glass's atoms and volume at 0 K. So fast a quench leaves more disorder than a real glass has, and the composition may really crystallise or unmix.", "cell": "Number 1 of 4. One cell's values scatter about the glass's.", "atoms_in_the_cell": {"B": 13, "Fe": 54, "Si": 12, "Y": 19}, "structure": {"method": "A learned potential's quench, relaxed in r²SCAN by VASP.", "cubic_cell_side_angstrom": 11.334, "positions_angstrom": {"B": [[3.2, 8.91, 2.72], [1.94, 4.26, 0.44], [1.64, 4.82, 10.1], [6.08, 0.38, 7.7], [10.74, 4.08, 7.17], [5.42, 2.33, 1.38], [5.21, 4.38, 9.74], [6.61, 8.78, 6.09], [8.33, 0.2, 10.39], [9.18, 11.32, 6.67], [5.18, 3.21, 2.8], [5.62, 9.51, 4.88], [8.41, 1.83, 9.87]], "Fe": [[6.49, 0.9, 9.57], [1.49, 2.1, 1.06], [3.66, 1.13, 1.22], [7.24, 3.07, 2.33], [9.23, 5.23, 6.33], [7.31, 7.03, 7.19], [0.25, 6.21, 6.5], [4.06, 0.51, 8.48], [1.58, 8.09, 3.78], [4.99, 5.06, 3.71], [8.48, 9.26, 6.66], [4.86, 2.38, 10.72], [10.67, 3.74, 5.01], [2.51, 5.67, 2.15], [3.61, 3.55, 1.43], [9.96, 3.05, 9.19], [3.6, 4.95, 10.84], [6.21, 3.07, 4.57], [3.46, 9.41, 4.81], [4.57, 4.02, 6.19], [1.75, 0.7, 8.31], [2.17, 5.98, 4.91], [2.61, 2.7, 10.14], [10.8, 8.26, 5.24], [7.01, 3.37, 9.67], [9.65, 3.63, 2.32], [11.3, 3.78, 11.11], [8.58, 8.47, 9.02], [8.51, 7.4, 4.96], [9.67, 9.95, 10.58], [5.26, 8.97, 2.97], [2.9, 2.45, 7.21], [0.91, 3.61, 8.54], [0.89, 6.15, 0.34], [4.85, 10.46, 6.49], [6.06, 4.95, 7.87], [8.06, 10.88, 8.42], [1.77, 8.17, 1.42], [3.98, 10.1, 1.3], [5.87, 4.26, 0.59], [2.75, 9.9, 7.46], [3.3, 4.55, 8.42], [8.57, 3.69, 0.12], [0.68, 4.1, 2.06], [6.14, 7.34, 4.46], [10.02, 0.66, 9.01], [7.56, 9.51, 4.02], [8.43, 4.18, 4.32], [5.08, 2.74, 8.32], [3.82, 7.1, 3.55], [9.23, 7.71, 0.07], [7.07, 11.02, 5.96], [7.1, 1.7, 0.33], [9.69, 10.27, 4.94]], "Si": [[9.64, 7.37, 7.14], [0.11, 8.32, 10.83], [4.7, 6.43, 9.22], [6.75, 5.29, 5.58], [1.68, 8.23, 6.12], [9.95, 5.53, 0.86], [5.11, 1.57, 6.18], [0.05, 2.15, 3.26], [4.78, 11.27, 10.79], [0.47, 1.71, 10.04], [2.89, 0.36, 5.93], [1.54, 4.21, 6.38]], "Y": [[7.13, 9.88, 0.75], [9.97, 1.13, 0.8], [7.95, 2.52, 7.1], [4.4, 7.12, 6.45], [2.06, 7.24, 8.99], [4.45, 7.3, 0.75], [5.37, 0.45, 3.42], [10.24, 8.98, 2.27], [11.14, 9.65, 7.93], [8.69, 1.25, 3.99], [7.5, 6.2, 2.35], [1.6, 11.0, 3.17], [10.43, 5.82, 9.31], [2.76, 2.95, 4.1], [0.09, 1.49, 6.32], [5.7, 9.24, 8.82], [1.88, 10.62, 10.71], [7.3, 6.18, 10.17], [10.9, 6.02, 3.57]]}}, "density": {"method": "The volume that VASP's r²SCAN gave after the learned potential's quench.", "known_error": "Against 31 measured amorphous metals it was 3% high on average, and its root-mean-square error in a change was 9%.", "g_per_cm3": 5.91}}